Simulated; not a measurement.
{"formula": "CaMoO4", "space_group": "I4_1/a", "property": "the thermal expansion, the Grüneisen parameter, and the volume and bulk modulus when warm", "method": {"name": "quasi-harmonic phonons, starting from the crystal as relaxed in r²SCAN", "program": "The DFT code; the learned potential PET-OMAD; the learned potential PET-MAD; the learned potential PET-OMat", "settings": {"functional": "r2SCAN", "axes": true}, "run_in": "r²SCAN", "by_quantity": ["bulk modulus: r²SCAN, Reuss's bound at 300 K", "Grüneisen parameter: r²SCAN, quasi-harmonic to first order, at 300 K", "heat capacity: r²SCAN, quasi-harmonic to first order, at constant pressure, with the electrons' part, if any, at 300 K", "linear thermal expansion: r²SCAN, quasi-harmonic to first order, at 300 K; a mean over directions", "mean linear thermal expansion: r²SCAN, quasi-harmonic to first order; a mean over directions"], "in_general": "Phonons at a few wavevectors are calculated with the crystal pulled and pushed, after relaxing it in the chosen functional. Grüneisen's relation gives the expansion, at the volume of 0 K. Further anharmonicity and magnetic disorder are left out. For 50 simple crystals at 300 K, PBEsol and r²SCAN were typically 5–10% off measurement, and one time in ten a quarter off (Adachi, 2009; Corruccini and Gniewek, 1961; others). The DFT code gives the forces and stresses. Our own scripts take the compliance and the phonons by finite differences, and sum over the modes. Learned potentials, on structures that they relaxed, usually guide the choice of wavevectors and swelling.", "caveats": ["Learned potentials only chose its wavevectors and screened its stability.", "Here the full approximation takes each frequency as a straight line in the strain. In our test on seven cubic crystals, a fifth to a third of its rise over the first-order value came from that simplification.", "This first-order formula was chosen here over the full quasi-harmonic one because it matched measured expansions better, and this crystal may have been among those compared."]}, "caution": "Some of these results are doubtful; see the notes after them.", "values": {"mean_linear_thermal_expansion_at_300_K_by_r²SCAN_in_10⁻⁶/K": 12.7, "mean_linear_thermal_expansion_from_300_to_1000_K_by_r²SCAN_in_10⁻⁶/K": 14.0, "mean_Grüneisen_parameter_at_300_K_by_r²SCAN": 1.3, "thermal_pressure_coefficient_at_300_K_by_r²SCAN_in_MPa/K": 3.09, "Reuss_bulk_modulus_at_300_K_by_r²SCAN_in_GPa": "78.9 (and 84.2 at 0 K without vibrations)", "heat_capacity_at_constant_pressure_at_300_K_by_r²SCAN_in_J/(K·mol_of_atoms)": 19.1, "volume_at_300_K_with_vibrations_by_r²SCAN_in_Å³_per_atom": "13.15 (and 12.95 without them)", "mean_linear_thermal_expansion_at_300_K_in_the_full_quasi-harmonic_approximation_by_r²SCAN_in_10⁻⁶/K": 13.5, "share_of_the_positive_part_of_the_expansion_at_300_K_that_modes_with_a_negative_Grüneisen_parameter_cancel_by_r²SCAN_in_%": 0, "thermal_expansion_along_a_at_300_K_by_r²SCAN_in_10⁻⁶/K": 11.4, "thermal_expansion_along_b_at_300_K_by_r²SCAN_in_10⁻⁶/K": 11.4, "thermal_expansion_along_c_at_300_K_by_r²SCAN_in_10⁻⁶/K": 15.3, "lowest_thermal_expansion_in_any_direction_at_300_K_by_r²SCAN_in_10⁻⁶/K": 11.4, "highest_thermal_expansion_in_any_direction_at_300_K_by_r²SCAN_in_10⁻⁶/K": 15.3}, "structure": {"origin_choice": 2, "cell": {"a": 5.226, "c": 11.383}, "sites": [["Ca", "4a", 0, 0.25, 0.125], ["Mo", "4b", 0, 0.25, 0.625], ["O", "16f", 0.1506, 0.0075, 0.7097]], "relaxed_in": "r²SCAN", "starting_structure": "a measured one from the Crystallography Open Database"}, "notes_on_the_results": {"notes": ["Thermal expansion, quasi-harmonic to first order, in the DFT code with r²SCAN. The phonons are frozen waves at one special wavevector, in a supercell of 24 atoms, with the crystal pulled and pushed by up to 0.8%. As a check, another set that samples the zone more coarsely (one special wavevector, in a supercell of 24 atoms) gives a mean coefficient of 12.5 × 10⁻⁶/K and a mean Grüneisen parameter of 1.28. Along an axis the two sets differ by up to 3.2. Both sets were chosen by the learned potentials PET-OMAD and PET-MAD, which give 16.0 and 11.2 × 10⁻⁶/K for the mean coefficient, on structures that the potentials relaxed and DFT didn't.", "At 300 K the mean linear coefficient is 12.7 × 10⁻⁶/K: 11.4 across c and 15.3 along c. The mean coefficient is 11.1 at 200 K, 13.4 at 400 K, 13.8 at 500 K, 14.2 at 700 K and 14.4 at 1000 K, and averages 14.0 from 300 to 1000 K. By 1300 K its length along an axis has changed by over 1.7%, beyond which this first-order theory isn't trusted. At face value, and if the crystal stays solid, it gives 14.5 at 1300 K. The modes and the stiffness are kept as at 0 K, so a real crystal's coefficient usually rises further when hot. At 100 K these wavevectors give 6.7, which may be far off, since they stand poorly for the lowest modes.", "At 300 K the coefficient is the mean Grüneisen parameter, 1.30, times the heat capacity, 2.39 J/(K cm³), over three times the bulk modulus, 81.4 GPa by Reuss's bound, all at the volume that zero-point motion gives at 0 K. The first two multiply to the thermal pressure coefficient, by which the pressure rises at fixed volume: 3.09 MPa/K. The full quasi-harmonic approximation, which lets the crystal soften as it swells, gives 13.5 × 10⁻⁶/K, and in insulators tends to overshoot. Here the full approximation takes each frequency as a straight line in the strain. In our test on seven cubic crystals, a fifth to a third of its rise over the first-order value came from that simplification.", "The lowest third of the modes, at 146 cm⁻¹ on average and with 34% of their kinetic energy on Mo, have a Grüneisen parameter of 1.69, and add 7.0 × 10⁻⁶/K to the mean coefficient. For the middle third (286 cm⁻¹, 79% on O) those are 1.21 and 4.5, and for the highest (694 cm⁻¹, 87% on O) 0.62 and 1.2. In the coarser set of wavevectors the parameters differ from these by up to 0.10, and the frequencies by up to 6%. Modes with a negative Grüneisen parameter cancel under 1% of what the rest adds. In the coarser set that share is 0%.", "If the cell were held, the thermal pressure would grow by 3.11 across c and 3.07 along c, in MPa/K. The compliances that turn that into strain, at the volume of 0 K, are S₁₁ + S₁₂ = 5.85, S₁₃ = −2.23 and S₃₃ = 9.50 per TPa.", "Zero-point motion changes the static crystal's volume by +0.80%, and warming to 300 K by a further +0.72%, which makes 13.15 Å³ per atom. That takes the bulk modulus from the static crystal's 84.2 GPa to 78.9. The heat capacity at 300 K is 18.8 J/(K·mol of atoms) at constant volume, and 19.1 at constant pressure.", "The calculated modes' frequencies follow, in cm⁻¹ at the volume of 0 K, with each one's Grüneisen parameter under an even pressure in brackets. At q = (1/2, 0, 1/2): 79 (−0.18), 89 (2.00), 104 (2.03), 131 (1.23), 135 (1.89), 137 (0.62), 164 (2.06), 164 (1.57), 172 (2.32), 172 (2.31), 195 (2.80), 204 (1.73), 210 (0.22), 215 (1.69), 220 (1.64), 237 (1.75), 246 (2.41), 280 (1.44), 286 (0.46), 314 (0.78), 326 (1.10), 355 (1.02), 358 (1.20), 382 (0.62), 398 (0.88), 409 (0.94), 409 (0.96), 418 (0.81), 777 (0.26), 784 (0.27), 800 (0.27), 809 (0.26), 831 (0.32), 892 (0.25), 896 (0.28), 907 (0.31). Here q is in the reciprocal axes of the conventional cell.", "In DFT the crystal is stable at the wavevectors that were calculated, near the volume that zero-point motion gives it, and hasn't been tested elsewhere. It is stable throughout the zone in the learned potentials PET-OMAD, PET-MAD and PET-OMat, on structures that the potentials relaxed and DFT didn't. Left out are defects, melting and other changes of phase, and any anharmonicity beyond the modes' shift with strain."], "on_the_method": {"caveats": ["The modes and the stiffness are kept as at 0 K, so a real crystal's coefficient usually rises further when hot. At 100 K these wavevectors give 6.7, which may be far off, since they stand poorly for the lowest modes."]}}, "run_times": {"this_calculation": ["The learned potential PET-OMAD, relaxation, and quasi-harmonic phonons in supercells (12-atom unit cell): 95 s on 4 vCPUs (AMD EPYC).", "The learned potential PET-MAD, relaxation, and quasi-harmonic phonons in supercells (12-atom unit cell): 2.2 min on 4 vCPUs (AMD EPYC).", "The learned potential PET-OMat, relaxation, and quasi-harmonic phonons in supercells (12-atom unit cell): 97 s on 4 vCPUs (AMD EPYC).", "r²SCAN single point, 108 runs: from 7 s (12 atoms, 144 k-points) to 99 s (24 atoms, 32 k-points) on 4 vCPUs, summing to 86 min.", "Together these used 6.1 vCPU-hours."]}}